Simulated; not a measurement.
{"formula": "Tm2NiSn6", "space_group": "Cmmm", "property": "plasma frequency and Fermi velocity", "method": {"name": "r²SCAN", "program": "Our DFT code and BoltzTraP2 26.3.1", "known_error": "In our tests on 28 metals, its plasma frequencies missed the measured ones by 13% in the median and were mostly too high, most of all in the magnets Fe and FeSn, at 1.7 and 2.6 times the measured."}, "notes": ["BoltzTraP2 interpolated the bands from 1199 irreducible k-points. The sums over the Fermi surface are at 300 K, without spin–orbit coupling. The plasma frequency is Drude's, unscreened. All electrons are taken to have one mean free path λ, which isn't calculated. Correlations that make electrons heavier are left out.", "The remaining notes are on the crystal's structure and ground state.", "Tm is calculated as trivalent, with its 4f electrons held in the core, so their moment and levels are left out. Its PAW file is pslibrary's, regenerated with an added f projector that was set by agreement with VASP.", "The ground state's values with spin–orbit coupling are our DFT code's without it, plus the changes that VASP finds in r²SCAN, since our DFT code can't add it with our PAW files that hold 4f electrons in the core."], "structure": {"cell": {"a": 4.307, "b": 22.588, "c": 4.363}, "sites": [["Tm", "4i", 0, 0.1765, 0], ["Ni", "2c", 0.5, 0, 0.5], ["Sn", "4i", 0, 0.4309, 0], ["Sn", "4j", 0, 0.0699, 0.5], ["Sn", "4j", 0, 0.2942, 0.5]], "relaxed_in": "r²SCAN", "starting_structure": "a calculated one from the Materials Project"}, "values": {"plasma_frequency_eV": 4.6, "rms_fermi_velocity_1e5_m_per_s": 7.93, "resistivity_times_mean_free_path_1e-16_ohm_m2": 19.3, "lowest_plasma_frequency_eV": 2.75, "highest_plasma_frequency_eV": 5.58, "resistivity_times_mean_free_path_along_best_axis_1e-16_ohm_m2": 13.3, "resistivity_times_mean_free_path_along_worst_axis_1e-16_ohm_m2": 46.0}, "ground_state": {"method": "r²SCAN", "program": "our DFT code", "energy_above_hull_meV_per_atom": 0, "magnetic_order_without_4f_moments": "none"}, "notes_on_the_results": {"notes": ["The plasma frequency is 5.58 eV along a, 4.97 along c and 2.75 along b, with a root mean square of 4.60. On their own k-mesh, these sums have 0.30 states per eV and atom at the Fermi level.", "The resistivity times λ is 13.3 × 10⁻¹⁶ Ω m² along a, 17.0 along c and 46.0 along b, with a harmonic mean of 19.3."]}, "run_times": {"this_property": ["Our DFT code, r²SCAN single point with band energies, 7 runs (9 atoms, 243 k-points): from 12 s (bands at 192 k-points) to 32 s (bands at 1,199 k-points) on 16 vCPUs, summing to 2.3 min.", "BoltzTraP2, band interpolation and Boltzmann transport, 4 runs (9 atoms, 5 bands): from 5 s (85 irreducible k-points) to 12 s (1,199 irreducible k-points) on 4 vCPUs (AMD EPYC), summing to 30 s.", "Together these used 38 vCPU-minutes."]}}